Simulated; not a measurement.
{"formula": "C18H11F", "space_group": "P2_1", "property": "relaxed structure and formation energy", "method": {"name": "r²SCAN+rVV10", "program": "dft", "known_error": "On molecular and organic crystals with hydrogen in our tests, none with a Hubbard U, it put 14 formation energies 0.1 eV per atom below their measured enthalpies, and made volumes 5% too small, on average. Its competing phases and elements may have used any of our builds. Put on one zero, their energies agreed within 0.13 meV per atom in nine of ten, but about one magnetic run in fifty ended in another state."}, "notes": ["The hull is built from a list of measured and predicted phases of these elements, in the same method. Most of those were relaxed by a learned potential and then loosely by DFT, which in a few left the potential's cell as it was.", "The formation energy leaves out zero-point energy, which matters with so much hydrogen.", "The cohesive energy is relative to free atoms, and not to free molecules.", "An organic compound can lie far above the hull and still keep, since its bonds change only over high barriers.", "The groups are judged by their atoms' distances, and leave out bonds to metals.", "A label such as C1 counts that element's sites, in the structure's order.", "The formation energy is relative to graphite, H₂ molecules and F₂ molecules.", "Our list of phases has no other structure of this formula, so none was compared."], "caution": "Some of these results are doubtful; see the notes after them.", "structure": {"cell": {"a": 7.322, "b": 5.838, "c": 14.363, "beta": 98.25}, "sites": [["C", "2a", 0.0092, 0, 0.2357], ["C", "2a", 0.0748, 0.4458, 0.8403], ["C", "2a", 0.0967, 0.8952, 0.4032], ["C", "2a", 0.0977, 0.0478, 0.3267], ["C", "2a", 0.1711, 0.3772, 0.928], ["C", "2a", 0.1767, 0.5193, 0.0074], ["C", "2a", 0.189, 0.9989, 0.4839], ["C", "2a", 0.1933, 0.2497, 0.359], ["C", "2a", 0.2121, 0.902, 0.5734], ["C", "2a", 0.2521, 0.2267, 0.4556], ["C", "2a", 0.2652, 0.4493, 0.0946], ["C", "2a", 0.2585, 0.1621, 0.9382], ["C", "2a", 0.2997, 0.9927, 0.6575], ["C", "2a", 0.3495, 0.2362, 0.1015], ["C", "2a", 0.3486, 0.0916, 0.025], ["C", "2a", 0.3517, 0.3883, 0.5131], ["C", "2a", 0.3877, 0.204, 0.673], ["C", "2a", 0.4119, 0.378, 0.6095], ["H", "2a", 0.0327, 0.7281, 0.3994], ["H", "2a", 0.1092, 0.6845, 1], ["H", "2a", 0.1524, 0.7328, 0.5776], ["H", "2a", 0.2164, 0.3973, 0.3168], ["H", "2a", 0.253, 0.0501, 0.8777], ["H", "2a", 0.2681, 0.5573, 0.1562], ["H", "2a", 0.2994, 0.8839, 0.7188], ["H", "2a", 0.3861, 0.5439, 0.4779], ["H", "2a", 0.4171, 0.927, 0.034], ["H", "2a", 0.4458, 0.2399, 0.7455], ["H", "2a", 0.488, 0.5265, 0.6393], ["F", "2a", 0.4366, 0.1662, 0.1856]], "relaxed_in": "r²SCAN+rVV10", "before_relaxation": {"source": "a measured one from the Crystallography Open Database", "space_group": "P2_1", "cell": {"a": 7.57, "b": 5.893, "c": 14.664, "beta": 100.14}, "sites": [["C", "2a", 0.0046, 0, 0.2367], ["C", "2a", 0.0746, 0.4489, 0.8375], ["C", "2a", 0.0927, 0.8979, 0.4043], ["C", "2a", 0.0939, 0.0468, 0.3295], ["C", "2a", 0.1693, 0.3812, 0.927], ["C", "2a", 0.1708, 0.5176, 0.005], ["C", "2a", 0.1877, 0.9977, 0.4841], ["C", "2a", 0.1907, 0.2445, 0.361], ["C", "2a", 0.2122, 0.9031, 0.5721], ["C", "2a", 0.2514, 0.2224, 0.4569], ["C", "2a", 0.258, 0.4479, 0.0912], ["C", "2a", 0.2589, 0.1724, 0.9375], ["C", "2a", 0.3034, 0.991, 0.6545], ["C", "2a", 0.3448, 0.2426, 0.0986], ["C", "2a", 0.3481, 0.1023, 0.0237], ["C", "2a", 0.3532, 0.3797, 0.5134], ["C", "2a", 0.393, 0.1971, 0.6701], ["C", "2a", 0.4164, 0.3692, 0.608], ["H", "2a", 0.0377, 0.7563, 0.401], ["H", "2a", 0.1124, 0.6571, 0.9988], ["H", "2a", 0.1602, 0.7613, 0.5762], ["H", "2a", 0.2109, 0.3679, 0.3247], ["H", "2a", 0.2585, 0.0797, 0.8862], ["H", "2a", 0.2579, 0.5383, 0.1432], ["H", "2a", 0.3051, 0.9, 0.7065], ["H", "2a", 0.3833, 0.5102, 0.4839], ["H", "2a", 0.4085, 0.9643, 0.0308], ["H", "2a", 0.4454, 0.2245, 0.7314], ["H", "2a", 0.4833, 0.4935, 0.6334], ["F", "2a", 0.43, 0.1725, 0.1824]]}}, "values": {"formation_energy_eV_per_atom": 0.06, "energy_above_hull_meV_per_atom": 279, "cohesive_energy_eV_per_atom": 5.45, "band_gap_eV": 1.76, "gap_is_direct": false, "least_direct_gap_eV": 1.81, "density_g_per_cm3": 1.35, "volume_Å3_per_atom": 10.13, "magnetic_order": "none", "covalent_groups_of_non_metals_per_formula_unit": {"C18H11F": 1}, "dimensions_of_bonding": 0, "is_polar": true, "nearest_neighbours_Å": {"C–H": 1.08, "C–C": 1.22, "C–F": 1.35}, "neighbours": {"C1 and C2": "2 C (1 at 1.22 and 1 at 1.40 to 1.41 Å) (175 to 179° apart)", "C3, C6, C8, C9, C11, C12, C13, C15, C16, C17 and C18": "1 H at 1.08 to 1.09 Å and 2 C at 1.39 to 1.42 Å (C–C–C 108 to 130°)", "C4, C5, C7 and C10": "3 C at 1.39 to 1.48 Å", "C14": "1 F at 1.35 Å and 2 C at 1.39 Å", "H1, H2, H3, H4, H5, H6, H7, H8, H9, H10 and H11": "1 C at 1.08 to 1.09 Å", "F": "1 C at 1.35 Å"}, "lowest_mixture_of_other_formulas": [{"formula": "C", "share_of_atoms": 0.517}, {"formula": "CH4", "space_group": "I-43m", "share_of_atoms": 0.417, "formation_energy_eV_per_atom": -0.258, "structure_is_from": "the Materials Project"}, {"formula": "HF", "space_group": "Cmc2_1", "share_of_atoms": 0.067, "formation_energy_eV_per_atom": -1.678, "structure_is_from": "our own calculations"}], "energy_above_that_mixture_meV_per_atom": 279}, "measured": ["Measured at 183 K: a = 7.570 Å, b = 5.893 Å, c = 14.664 Å and β = 100.14° (Koch et al., Organic letters, 2012; COD 1507184). The relaxed volume is 5.6% smaller. In the measured cell, the relaxed fractional coordinates put every atom but H within 0.08 Å of its measured place, and every H within 0.24 Å. A measured place of H is often rough, above all where it was found with X-rays, which hardly see H and put it too near the atom that it is bonded to."], "notes_on_the_results": {"notes": ["DFT reaches this structure both by itself and after a learned potential has taken the relaxation's first steps. No distortion of lower symmetry was looked for, except any that an order of spins or orbitals brings, so the crystal may be unstable against one.", "Its volume ends 6% smaller than in the measured structure from which it began. The calculation leaves out thermal and zero-point expansion.", "The strongest bonds, judged by their lengths, form separate C₁₈H₁₁F groups, and the shortest contact between those is H–F at 2.54 Å. Between atoms other than H it is C–F at 3.30 Å.", "No moments survive from a start with parallel spins.", "The band gap is indirect, from a point near k = (0, 0.25, 0.5) to a point near k = (0.47, 0.46, 0.07). The least direct gap lies at a point near k = (0.5, 0.48, −0.5). Here k is in the reciprocal axes of the conventional cell.", "In our tests on crystals of molecules, so narrow a gap in r²SCAN+rVV10 was typically 25 to 40% narrower than HSE06's, which may itself be too narrow."]}, "run_times": {"relaxation_and_ground_state": ["The learned potential PET-MAD, first guess at the structure, which DFT may not use (60 atoms): 67 s on 4 vCPUs (AMD EPYC).", "r²SCAN+rVV10 single point, 2 runs (60 atoms, 18 k-points, spin-polarised): 18 to 26 s each on 16 vCPUs.", "r²SCAN+rVV10 relaxation, 4 runs (60 atoms): from 11 s (18 k-points, 2 steps) to 46 s (12 k-points, 13 steps) on 16 vCPUs, summing to 2.0 min.", "r²SCAN+rVV10 single point with band energies, 4 runs (60 atoms, 18 k-points): from 15 s (bands at 21 k-points) to 39 s (bands at 63 k-points) on 16 vCPUs (AMD EPYC), summing to 1.8 min.", "Together these used 77 vCPU-minutes."]}}